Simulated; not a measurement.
{"fragment": "N", "formula": "N", "covered_by": "O*, 12 in the cell, or 10.7 a nm²", "face": "Mo(110)", "about": "Part of a network of reactions for the thermal atomic layer deposition of Mo on itself. The slab was cut from the crystal at rev-vdW-DF2's lattice (a = 3.149 Å), and is 6.7 Å thick, with its lowest 50% of atoms held. In rev-vdW-DF2's tests of this slab with Cl, CO and an adatom, a finer k-mesh than the energies' moved an energy of adsorption by up to 0.03 eV (1.5%), a wider cell (where the site was the same) by 0.02 eV (0.8%), and more held layers by 0.02 eV (0.9%), where the percentages are of those energies' mean size. ", "method": "Plane-wave PAW DFT in our DFT code. rev-vdW-DF2 made the structures and vibrations, from starts that learned potentials proposed, and r²SCAN+rVV10, optB88-vdW and RPBE are single points on those structures. optB88-vdW is close kin to rev-vdW-DF2, so their agreement shows little. RPBE has no dispersion, so it binds large fragments too weakly, to the slab and to each other. A star marks what is adsorbed. Energies are electronic, with no zero-point energy unless they say so. PET-MAD ran with D3 dispersion. The slab is Mo64, with its lowest 32 atoms held, in a cell of 1.12 nm² by 20 Å, with a dipole correction. Its k-mesh is 2×2 shifted for structures and 3×3 for energies, which are extrapolated from a Gaussian smearing of 0.2 eV. Each energy had a search for lower electronic states. rev-vdW-DF2's also tested for a magnet, and the other methods have spin only where it found one. In a bond or a structure the slab's atoms are marked (s) and the layer's (l), and z is from the slab's highest atom under the layer alone. Atoms count as bonded within 1.22 times the sum of their covalent radii plus 0.1 Å, and hollows of different stacking aren't told apart. Wavenumbers are with the slab held still, so by the reduced mass the stretch of a bond to one of its atoms is too low, by up to about half where that atom is much the lighter. The layer is held still too, so the stretch of a heavy atom's bond to one of its light atoms can be several times too low. The layer's copies are spectators, and whatever the equation names is added to them. Every structure has that same count, which stay whole on the slab but are arranged anew, and its energy is taken against the layer alone, as its own search arranged it, which needn't be the lowest way. What is added can squeeze the spectators into the rest of a small cell, which can cost more than on a wide face at this coverage. Only a metal atom that is added, bare or in a complex, may bond to spectators, and not if one of its ligands is their like. Any other bond to one counts as another species, and so as another step. Whether such a layer would form, or last at a process's temperature, isn't tested here.", "the_layer_alone_in_rev-vdW-DF2": {"copies_by_their_bonds": {"O to 3 Mo": 11, "O to 4 Mo": 1}}, "known_errors": ["Against 9 binding energies of H, O and small molecules on Ru, Rh and Ir, derived from measurements, the mean absolute error was 0.33 eV (29% of the mean size) in rev-vdW-DF2, 0.49 (43%) in r²SCAN+rVV10, 0.33 (29%) in optB88-vdW and 0.29 (25%) in RPBE. In rev-vdW-DF2, all of them were too strong. RPBE's error is mostly that of NH₃ and two alkanes, which it binds too weakly or not at all. In rev-vdW-DF2, 7 differences between them of over 0.2 eV (0.61 on average) were 25% off, and 100% had the right sign. So rev-vdW-DF2 missed our pass mark (0.2 eV and 25%, with differences under 50% off and 85% right in sign). Trends between faces are barely tested. No measured case had a halogen, a precursor or a large ligand, or was on Mo or a compound.", "That check is of clean faces. Among spectators only two values were checked, water's binding among O on Ru and CO's barrier to burning among O on Rh (with 0.44 of a layer, against the measured 0.5), and the mean absolute error was 0.18 eV (20% of the mean size) in rev-vdW-DF2, 0.33 (37%) in r²SCAN+rVV10, 0.18 (21%) in optB88-vdW and 0.27 (30%) in RPBE. These are too few for a pass.", "A lower arrangement may exist. A fragment that is no step's reactant has seldom had such a start.", "Of 161 random states and tops on covered faces, a search twice as long from another seed found one lower by over 0.1 eV for 29 (18%), by 1.12 eV at most, and only a higher one for 25. It found one for 1 of the 2 that had none.", "In 14 random cases with no spin in the narrower cells, VASP's r²SCAN+rVV10 gave the saddles' heights over their two ends within 0.008 eV of this program's on average (1.0% of their mean size), and 0.04 eV at worst."], "search": "The learned potential PET-MAD relaxed 56 starts, and then 48 changes to the lowest. Another learned potential relaxed the lowest again. DFT relaxed 5 of the proposed structures.", "reaction": "NH3(g) → N* + 1.5 H2(g)", "its_energy_eV": {"covered": {"rev-vdW-DF2": -0.76, "r²SCAN+rVV10": -0.74, "optB88-vdW": -0.69, "RPBE": -0.15, "range": "0.61 eV, 104% of their mean size (0.07 eV without RPBE)", "signs": "agree"}, "clean": {"rev-vdW-DF2": -0.95, "r²SCAN+rVV10": -0.95, "optB88-vdW": -1.01, "RPBE": -0.59}}, "rise_from_the_clean_face_eV": {"rev-vdW-DF2": 0.19, "r²SCAN+rVV10": 0.22, "optB88-vdW": 0.32, "RPBE": 0.43, "range": "0.24 eV, 83% of their mean size (0.13 eV without RPBE)", "signs": "agree"}, "in_rev-vdW-DF2": {"bonded": "N to 5 Mo", "bonded_on_the_clean_face": "N to 3 Mo", "bonds_to_the_slab_Å": {"N1–Mo(s)": [1.96, 1.96, 2.04, 2.25, 2.53]}, "bader_charge_e": -1.41, "work_function_eV": {"the_layer_alone": 5.94, "with_it": 6.07}, "wavenumbers_cm-1": "215 490 728", "to_the_nearest_spectators_Å": ["N1–O(l) 3.34", "N1–O(l) 3.34", "N1–O(l) 3.52"], "structure_Å": "N1 0.00 0.00 0.19; Mo(s) -0.13 0.09 -2.34; Mo(s) 1.08 1.62 -0.09; Mo(s) 1.64 -1.16 -0.17; Mo(s) -1.82 1.29 -0.10; Mo(s) -1.16 -1.56 -0.09; O(l) -3.21 0.34 1.03; O(l) -1.39 2.92 1.03; O(l) 1.36 3.09 1.15"}, "run_times": ["a search for a fragment's layers with the learned potential PET-MAD (89 atoms): 1,288 s on 16 vCPUs (AMD EPYC).", "anneals by molecular dynamics, and relaxations with a learned potential, and not DFT (76 atoms): 125 s on one shared H100.", "relaxations with a learned potential, and not DFT, 2 runs (76 to 77 atoms): 2 s each on one shared H100.", "rev-vdW-DF2 relaxation of a slab in our DFT code, 10 runs (76 to 77 atoms): 40 to 78 s each on 16 vCPUs (AMD EPYC, Intel Xeon).", "rev-vdW-DF2 single point on a slab in our DFT code, with a search for lower electronic states, 5 runs (76 to 77 atoms): 17 to 721 s each on 16 vCPUs (AMD EPYC, Intel Xeon).", "a search for a fragment's poses with the learned potential PET-MAD (65 atoms): 31 s on 16 vCPUs (AMD EPYC).", "a search for a fragment's poses among spectators with the learned potential PET-MAD (77 atoms): 227 s on 16 vCPUs (AMD EPYC).", "r²SCAN+rVV10 single point on a slab in our DFT code, with a search for lower electronic states, 2 runs (76 to 77 atoms): 134 to 190 s each on 16 vCPUs (AMD EPYC).", "optB88-vdW single point on a slab in our DFT code, with a search for lower electronic states, 2 runs (76 to 77 atoms): 40 to 50 s each on 16 vCPUs (AMD EPYC).", "RPBE single point on a slab in our DFT code, with a search for lower electronic states, 2 runs (76 to 77 atoms): 26 to 48 s each on 16 vCPUs (AMD EPYC).", "rev-vdW-DF2 force constants of an adsorbate by finite differences in our DFT code (77 atoms): 156 s on 16 vCPUs (Intel Xeon)."]}